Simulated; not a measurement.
{"formula": "CsAuCl4", "space_group": "C2/c", "property": "electric field gradients and quadrupole couplings", "method": {"name": "r²SCAN+rVV10", "program": "dft", "known_error": "These runs use's own PAW data, which differ from the ground state's."}, "notes": ["The gradients are for atoms at rest. Vzz is the tensor's principal value of largest size. A coupling is the size of eQVzz/h, for the isotope's tabulated quadrupole moment Q (Stone, IAEA, INDC(NDS)-0833, 2021). A site's number counts its element's sites in the structure's order.", "Spin–orbit coupling is left out, which can move the gradients at and beside Au. In our tests it moved some heavy elements' by next to nothing, and Bi's in Bi₂Se₃ by over half.", "The remaining notes are on the crystal's structure and ground state.", "In our tests on compounds of Rh, Ir, Pd, Pt or Au with oxygen or a halogen, the gap in r²SCAN+rVV10 was typically 30 to 50% narrower than HSE06's, which may itself be too wide."], "caution": "The crystal's structure or ground state is in some doubt; see the notes after the results.", "values": {"sites": {"Cs": {"Vzz_1e21_V_per_m2": 3.5, "asymmetry": 0.19, "isotope": "133Cs", "quadrupole_coupling_size_MHz": 0.29, "highest_NQR_line_MHz": 0.062}, "Au": {"Vzz_1e21_V_per_m2": -2.78, "asymmetry": 0.71, "Vzz_axis": "towards a neighbouring Cl", "isotope": "197Au", "quadrupole_coupling_size_MHz": 36.7, "highest_NQR_line_MHz": 19.8}, "Cl1": {"Vzz_1e21_V_per_m2": 27.9, "asymmetry": 0.08, "isotope": "35Cl", "quadrupole_coupling_size_MHz": 55.1, "highest_NQR_line_MHz": 27.6}, "Cl2": {"Vzz_1e21_V_per_m2": 28.9, "asymmetry": 0.08, "isotope": "35Cl", "quadrupole_coupling_size_MHz": 57.1, "highest_NQR_line_MHz": 28.6}}}, "structure": {"cell": {"a": 13.476, "b": 6.176, "c": 9.123, "beta": 107.97}, "sites": [["Cs", "4e", 0, 0.158, 0.25], ["Au", "4c", 0.25, 0.25, 0], ["Cl", "8f", 0.0782, 0.3471, 0.9414], ["Cl", "8f", 0.2172, 0.0507, 0.6283]], "relaxed_in": "r²SCAN+rVV10", "starting_structure": "a calculated one from the Materials Project"}, "ground_state": {"method": "r²SCAN+rVV10", "program": "dft", "energy_above_hull_meV_per_atom": 0, "magnetic_order": "none"}, "notes_on_the_results": {"notes": ["By Löwdin's projections in the DFT code, Au's d orbitals hold 9.23 electrons, and dxy + dx²−y² − (dxz + dyz)/2 − dz² is +0.29, with z along the axis of Vzz. These counts move charge from anions to cations, so they compare only between sites with like neighbours, and to about 0.03 electron. A positive imbalance makes Vzz more positive, but uneven p orbitals, which aren't counted, often outweigh it.", "The gradient at Au is less sure than the known error says. Those of linear gold(I) were 11 to 38% too small, and those of square-planar gold(III) up to 1.9 mm/s off, most of all where the measured one is near zero.", "The remaining notes are on the crystal's structure and ground state.", "Learned potentials relaxed some other structures of this formula and put them higher, and DFT didn't calculate them, so one may still be lower."]}, "run_times": {"this_property": ["r²SCAN+rVV10 single point with electric field gradients (12 atoms, 120 k-points): 20 s on 4 vCPUs (Intel Xeon).", "r²SCAN+rVV10 single point (12 atoms, 120 k-points): 12 s on 16 vCPUs (AMD EPYC).", "Together these used 4.5 vCPU-minutes."]}}